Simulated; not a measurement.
{"formula": "La2Ni3Si2", "space_group": "P2_1/c", "property": "phonon-limited electrical resistivity", "method": {"name": "Harmonic phonons and their coupling to the electrons by linear response in PBEsol, without spin–orbit coupling, and then the Boltzmann equation, whose result our own script scales to the converged plasma energy", "program": "dft", "known_error": "In our tests on 16 compounds, which were without spin–orbit coupling, it gave 0.45 to 1.6 times the measured resistivities, and typically 0.75 times."}, "notes": ["The mesh of phonons stands for a supercell 12 Å wide. The electrons' smearing of 0.4 eV, with which the phonons were calculated, can hide a weak charge-density wave. For the sums over the Fermi surface, the phonons and their coupling were interpolated onto a much denser mesh.", "The resistivity that is given without an axis is the inverse of the conductivity's mean over directions, the mean free path is a mean too, and the plasma energy a root mean square.", "In our tests on 19 superconductors, which were without spin–orbit coupling, λ in PBEsol missed the value inferred from experiment by a factor of 1.4 on average.", "It's in PBEsol since the DFT code's linear response in r²SCAN, as we've set it up, could have outlasted the time that we give a run."], "caution": "Some of these results are doubtful; see the notes after them.", "structure": {"cell": {"a": 6.828, "b": 6.246, "c": 12.18, "beta": 91.49}, "sites": [["La", "4e", 0.0026, 0.1636, 0.3596], ["La", "4e", 0.331, 0.1371, 0.0875], ["Ni", "4e", 0.342, 0.0489, 0.8008], ["Ni", "4e", 0.3424, 0.6562, 0.7782], ["Ni", "4e", 0.3461, 0.5967, 0.98], ["Si", "4e", 0.1319, 0.6705, 0.3941], ["Si", "4e", 0.4974, 0.6366, 0.1491]], "relaxed_in": "r²SCAN", "starting_structure": "a measured one from the Crystallography Open Database"}, "values": {"resistivity_300K_microohm_cm": 170, "principal_resistivity_300K_microohm_cm": [140, 170, 210], "directions_of_principal_resistivity": ["along b", "at 32° to c", "at 31° to a"], "resistivity_rise_300K_percent_per_K": 0.36, "resistivity_77K_microohm_cm": 30, "resistivity_of_8nm_wire_along_best_of_three_axes_300K_microohm_cm": 160, "current_weighted_mean_free_path_300K_nm": 2.1, "drude_lifetime_300K_fs": 8.9, "electronic_thermal_conductivity_by_wiedemann_franz_300K_W_per_m_K": 4.4, "plasma_energy_eV": 1.8, "principal_plasma_energy_eV": [1.6, 1.8, 2.0], "directions_of_principal_plasma_energy": ["at 36° to a", "at 37° to c", "along b"], "root_mean_square_fermi_speed_1e6_m_per_s": 0.19, "states_of_both_spins_at_fermi_level_per_eV_per_atom": 0.62, "electron_phonon_coupling_lambda": 0.48, "transport_electron_phonon_coupling": 0.48, "phonon_energy_below_which_half_of_the_transport_coupling_lies_meV": 12, "phonon_energy_below_which_half_of_the_resistivity_at_77K_lies_meV": 10}, "ground_state": {"method": "r²SCAN", "program": "dft", "energy_above_hull_meV_per_atom": 0, "magnetic_order": "none"}, "notes_on_the_results": {"notes": ["The values aren't for the structure given, but for the one to which it relaxes again in PBEsol, where its volume is 3.1% smaller.", "In μΩ cm, the resistivity is 1207 times the transport coupling, λ_tr, over the square of the plasma energy in eV, times 0.96 for how fully 300 K excites the phonons, and times 0.99 for the rest: the current favours the states that scatter least, and the bands change within kT of the Fermi level. The rise with temperature and the value at 77 K are by Ziman's formula, which at 77 K lay 10 to 80% above the full Boltzmann equation in our tests.", "The mean free path is so short that a real crystal's resistivity would begin to saturate, below the value given. The wire is a square one along b, the best of three directions at right angles, whose walls scatter every electron diffusely. Wires in other directions may differ: in our two tests on cubic metals, they gave up to 7% more in NiAl, and about twice as much in ReO₃.", "The mean free path isn't scaled to the converged plasma energy, and its convergence with the mesh for the Fermi surface wasn't checked. With an eighth of the points on the mesh for the Fermi surface, the resistivity comes out within 1%, and the wire's differs by under 1%. The full mesh's density of states is within 3% of the converged one. The phonons' own mesh wasn't refined. At q = (0, 0, 0.5), q = (0, 0.5, 0.5), q = (0.5, 0, 0), q = (0.5, 0, −0.5), q = (0.5, 0.5, 0) and q = (0.5, 0.5, −0.5) in the reciprocal axes of the cell that is given, where a distortion would double the primitive cell, the phonons are merely interpolated, so an instability there could be missed."]}, "run_times": {"this_property": ["PBEsol single point (28 atoms, 18 k-points): 18 s on 4 vCPUs (Intel Xeon).", "PBEsol single point (28 atoms, 180 k-points): 49 s on 16 vCPUs (Intel Xeon).", "PBEsol relaxation (28 atoms, 72 k-points, 5 steps): 73 s on 16 vCPUs (Intel Xeon).", "PBEsol DFPT electron–phonon coupling with its ground state, Boltzmann resistivity and Eliashberg equations (28 atoms, 108 k-points, 4-point q-mesh, 2,048-point fine k- and q-mesh): 2.6 h on 60 vCPUs (Intel Xeon).", "Together these used 155 vCPU-hours."]}}